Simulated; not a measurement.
{"formula": "K2PuCl4F2", "space_group": "C2/m", "property": "refractive index and optical absorption", "method": {"name": "r²SCAN+rVV10 by independent particles, moved to HSE06's gap, without excitons, local fields, phonons or spin–orbit coupling", "program": "dft", "known_error": "We have no test on magnets, and in our tests on 54 other crystals with direct gaps over 1.2 eV, it missed the refractive index measured below the gap by 3% on average."}, "notes": ["In a magnet one shift for all transitions is crude, and those within an ion's own shell, which colour many such crystals, are missing. With Pu, spin–orbit coupling could lower the edge by anything from almost nothing to about 1.2 eV, and no value from this spectrum is corrected for that. If p, d or f levels of Pu form a band edge, spin–orbit coupling mixes them, which can brighten a weak or forbidden transition, though not one that parity forbids, and can shrink the spread between polarisations. r²SCAN+rVV10 misplaces the f levels of Pu, so the transitions from or to them are unreliable.", "Spin–orbit coupling, which is left out, splits a partly filled f shell, and may change the gap and this spectrum markedly.", "The onsets share the error of HSE06's gap. We have no test on such magnets, and in our tests on four magnetic dioxides of actinides HSE06 missed the measured gap by 0.3 eV on average.", "Coordinates of k are in the reciprocal axes of the conventional cell.", "The remaining notes are on the crystal's structure and ground state.", "A partly filled 5f shell has several states in r²SCAN, and a calculation can end in one that is up to 0.1 eV per atom above the lowest, with another gap and another ranking of the magnetic orders.", "r²SCAN puts the filled 5f levels of plutonium too high and the empty ones too low, so the real gap may be much wider than r²SCAN's, as it was by 1.5 to 2 eV in our tests of three dioxides.", "With spin–orbit coupling a gap in r²SCAN+rVV10 is usually too narrow, so it needn't be nearer the real one than the gap without.", "r²SCAN+rVV10 can choose the wrong magnetic order, or give one to a crystal that really has none."], "caution": "Some of these results are doubtful; see the notes after them.", "values": {"refractive_index_at_long_wavelengths": 1.69, "electronic_permittivity": 2.86, "refractive_index_at_589_nm": 1.72, "refractive_index_at_589_nm_by_polarisation": {"at 45° from c": 1.65, "at 36° from a": 1.72, "along b": 1.78}, "birefringence_at_long_wavelengths": 0.11, "birefringence_at_589_nm": 0.131, "abbe_number": 30, "onset_of_direct_absorption_at_1_per_μm_eV": 3.1, "onset_above_band_gap_eV": 0.21, "onset_of_direct_absorption_at_10_per_μm_eV": 5.64, "direct_absorption_at_589_nm_per_μm": 0, "efficiency_of_an_ideal_solar_cell_0.5_μm_thick_by_direct_absorption_percent": 1.9}, "structure": {"cell": {"a": 11.101, "b": 7.446, "c": 5.37, "beta": 99.5}, "sites": [["K", "4i", 0.3349, 0, 0.6831], ["Pu", "2a", 0, 0, 0], ["Cl", "8j", 0.1069, 0.2627, 0.7918], ["F", "4i", 0.1459, 0, 0.2997]], "relaxed_in": "r²SCAN+rVV10", "starting_structure": "a calculated one, made by putting other elements into a structure from the Materials Project or the Crystallography Open Database and relaxing it with the learned potential PET-OMat"}, "ground_state": {"method": "r²SCAN+rVV10", "program": "dft", "energy_above_hull_meV_per_atom": 40, "magnetic_order": "ferromagnetic", "kind_of_order_is_decided_in_this_method": false}, "notes_on_the_results": {"notes": ["Every transition is moved up by 1.45 eV, which makes the least direct gap 3.00 eV, as in HSE06. The band gap in HSE06 is 2.89 eV, and without phonons nothing is absorbed between the two.", "The transition across r²SCAN+rVV10's least direct gap, at the zone-boundary point k = (0.5, 0.5, 0), is forbidden or nearly so: its Kane energy 2|p|²/m is under 0.01 eV. No transition at that point up to 3.0 eV higher has a mean Kane energy of 1 eV.", "Some polarisation reaches 1 per μm at 3.05 eV, but from 3.34 to 3.97 eV none does, and only at 4.20 eV do they all. The first polarisation lies along b and the last at 47° from a, 90° apart. In between, the strongest absorption falls back to 0.01 per μm, at 3.83 eV.", "Up to 10 eV, the mean ε₂, smoothed by 0.1 eV, has peaks of 1.8 at 6.1 eV, 1.7 at 7.0 eV and 2.9 at 8.0 eV.", "Sunlight (AM1.5G) offers 2.5 mA/cm² above the band gap of 2.89 eV, of which a film 500 nm thick on a mirror, with no reflection at its front, absorbs 0.8 by direct transitions. With only the radiative loss of a perfect absorber with that gap, a film's efficiency would be 1.9%.", "A weaker band lies below the main absorption, and the onset at 1 per μm may be either's.", "The remaining notes are on the crystal's structure and ground state.", "The ground state's moments on plutonium are the spins alone, without the orbital moments that spin–orbit coupling brings. The real moments on plutonium, and their order, may be quite different, or they may vanish.", "The magnetic order is undecided, since the lowest states are too close to rank with confidence."]}, "run_times": {"this_property": ["HSE06 single point with band energies, 2 runs (9 atoms, 36 k-points, bands at 4 k-points, spin-polarised): 99 s to 3.1 min each on 16 vCPUs.", "PBEsol+U single point, 2 runs (9 atoms, 12 k-points, spin-polarised): 5 to 6 s each on 4 vCPUs (AMD EPYC).", "PBEsol+U search for the lowest filling of the orbitals (9 atoms, 12 k-points, spin-polarised, light settings): 19 s on 4 vCPUs (AMD EPYC).", "r²SCAN+rVV10 single point with independent-particle optics, 2 runs (9 atoms, 192 k-points, spin-polarised): 47 s (1 k-point for the optics, 29 empty bands) and 1.9 min (53 empty bands, k·p interpolation between the k-points) on 16 vCPUs.", "Together these used 2.0 vCPU-hours."]}}